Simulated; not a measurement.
{"formula": "BaNiF4", "space_group": "Cmc2_1", "property": "relaxed structure and ground state", "method": {"name": "LDA", "program": "dft", "in_general": "The crystal is relaxed with density functional theory in a plane-wave PAW code, using LDA, the local density approximation, with spin. DFT starts from a learned potential's guess (PET-MAD or PET-OMat) where that lies near the starting structure, and from the starting structure too where the guess goes far. A few collinear magnetic orders are tried wherever a moment survives, and the relaxation keeps the starting symmetry unless such an order lowers it. All this is at 0 K, for perfectly ordered crystals, without zero-point energy, spin–orbit coupling, a Hubbard U or long-range dispersion forces.", "caveats": ["Its PAW files were made for PBE, and in tests two programs' LDA formation energies typically differed by 0.01 eV per atom, and by 0.02 in oxides."]}, "values": {"volume_Å3_per_atom": 13.31, "density_g_per_cm3": 5.65, "formation_energy_eV_per_atom": -2.967, "band_gap_eV": 1.02, "least_direct_gap_eV": 1.02, "magnetic_order": "antiferromagnetic", "net_spin_moment_μB_per_formula_unit": 0.0, "largest_atomic_spin_moment_μB": 1.45}, "structure": {"cell": {"a": 4.069, "b": 13.938, "c": 5.634}, "sites": [["Ba", "4a", 0, 0.1416, 0], ["Ni", "4a", 0, 0.4092, 0.032], ["F", "4a", 0, 0.0826, 0.5307], ["F", "4a", 0, 0.3009, 0.2427], ["F", "4a", 0, 0.3257, 0.763], ["F", "4a", 0, 0.4795, 0.3309]], "relaxed_in": "LDA", "starting_structure": "a measured one from the Crystallography Open Database", "before_relaxation": {"space_group": "Cmc2_1", "cell": {"a": 4.159, "b": 14.492, "c": 5.808}, "sites": [["Ba", "4a", 0, 0.1458, 0], ["Ni", "4a", 0, 0.4122, 0.0363], ["F", "4a", 0, 0.0798, 0.5411], ["F", "4a", 0, 0.302, 0.2384], ["F", "4a", 0, 0.3329, 0.7665], ["F", "4a", 0, 0.4757, 0.3497]]}}, "measured": ["Measured at an unlisted temperature: a = 4.159 Å, b = 14.492 Å and c = 5.808 Å (Kim et al., Journal of the American Chemical Society, 2010; COD 4103705). The relaxed volume is 8.7% smaller. In the measured cell, the relaxed fractional coordinates put every atom within 0.11 Å of its measured place."], "notes_on_the_results": {"notes": ["Relaxed BaNiF₄: space group Cmc2_1, 12 atoms in the primitive cell, 13.31 Å³ per atom, 5.65 g/cm³", "Neighbours: Ba has 11 F at 2.56 to 3.13 Å [2 more F at 3.57 Å]. Ni has 6 F at 1.91 to 2.04 Å [NiF₆ octahedron, angles 82 to 96°]. F1 has 2 Ni at 2.04 Å (173° apart) and 3 Ba (1 at 2.77, 1 at 3.10 and 1 at 3.13 Å). F2 has 1 Ni at 1.92 Å and 3 Ba (1 at 2.61 and 2 at 2.62 Å). F3 has 1 Ni at 1.91 Å and 3 Ba (2 at 2.56 and 1 at 2.89 Å). F4 has 2 Ni at 1.92 and 1.95 Å (156° apart) and 2 Ba at 2.81 Å. The shortest Ba–Ni distance is 3.41 Å and Ni–Ni 3.79 Å.", "Formation energy: −2.967 eV per atom, from bcc Ba (space group Im-3m), ferromagnetic fcc Ni (space group Fm-3m) and F₂ molecules.", "Magnetism: antiferromagnetic, with no net moment. Spins are opposed in all of the Ni–Ni pairs at 3.79 Å and in all at 4.07 Å. The spins form alternating (112) layers, 2.3 Å apart. The pairs that F bridges at over 140° are Ni–F–Ni at 3.79 Å (156°) and 4.07 Å (173°), all opposed. The moments within atomic spheres, whose radii are about 0.4 of each atom's shortest bond and so grow with it, are Ni ±1.45, F2 ±0.05, F3 ±0.05 μB.", "This is the lowest state found from ten collinear starts. On the structure relaxed from parallel spins, rougher runs with fewer k-points give the states these energies in meV per Ni, by the share of Ni–Ni pairs that are opposed: this order (all at 3.77 Å, all at 4.08 Å, none at 5.65 Å and half at 5.70 Å), −123; half at 3.77 Å, all at 4.08 Å, all at 5.65 Å and half at 5.70 Å, −106; none at 3.77 Å, all at 4.08 Å, none at 5.65 Å and half at 5.70 Å, −85; all at 3.77 Å, none at 4.08 Å, none at 5.65 Å and none at 5.70 Å, −43; parallel, 0. With each relaxed and with the full k-points, this state lies 146 meV per Ni below parallel spins. The list leaves out further states, from −43 up.", "Band gap (LDA): 1.02 eV, direct. That is in the zone of the magnetic cell, which is twice as large as the crystal's primitive cell and folds its bands."]}, "run_times": {"this_calculation": ["LDA single point, 14 runs: from 10 s (12 atoms, 72 k-points, light settings) to 54 s (24 atoms, 48 k-points, spin-polarised, light settings) on 4 vCPUs, summing to 6.6 min.", "LDA single point, 2 runs (24 atoms, spin-polarised): 9 s (50 k-points, light settings) and 17 s (120 k-points) on 16 vCPUs (AMD EPYC).", "LDA relaxation, 2 runs (spin-polarised, 6 steps): 8 s (12 atoms, 135 k-points) and 19 s (24 atoms, 60 k-points) on 16 vCPUs (AMD EPYC).", "LDA single point with band energies, 2 runs (24 atoms, 120 k-points, spin-polarised): 26 s (bands at 47 k-points) and 88 s (bands at 92 k-points) on 16 vCPUs.", "Together these used 71 vCPU-minutes."]}}